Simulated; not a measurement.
{"formula": "BaTiO3", "space_group": "P4mm", "property": "relaxed structure and ground state", "method": {"name": "revPBE", "program": "dft", "in_general": "The crystal is relaxed with density functional theory in a plane-wave PAW code, using revPBE, a GGA functional, with spin. DFT starts from a learned potential's guess (PET-MAD or PET-OMat) where that lies near the starting structure, and from the starting structure too where the guess goes far. A few collinear magnetic orders are tried wherever a moment survives, and the relaxation keeps the starting symmetry unless such an order lowers it. All this is at 0 K, for perfectly ordered crystals, without zero-point energy, spin–orbit coupling, a Hubbard U or long-range dispersion forces."}, "structure": {"cell": {"a": 3.992, "c": 4.346}, "sites": [["Ba", "1a", 0, 0, 0], ["Ti", "1b", 0.5, 0.5, 0.4858], ["O", "1b", 0.5, 0.5, 0.0723], ["O", "2c", 0.5, 0, 0.5442]], "relaxed_in": "revPBE", "starting_structure": "a measured one from the Crystallography Open Database", "before_relaxation": {"space_group": "P4mm", "cell": {"a": 3.99, "c": 4.023}, "sites": [["Ba", "1a", 0, 0, 0], ["Ti", "1b", 0.5, 0.5, 0.478], ["O", "1b", 0.5, 0.5, 0.021], ["O", "2c", 0.5, 0, 0.512]]}}, "values": {"volume_Å3_per_atom": 13.85, "density_g_per_cm3": 5.59, "formation_energy_eV_per_atom": -2.928, "band_gap_eV": 1.85, "least_direct_gap_eV": 2.48, "magnetic_order": "none"}, "measured": ["Measured at 298 K: a = 3.990 Å and c = 4.023 Å (Aimi et al., Journal of the Ceramic Society of Japan, 2020; COD 1559964). The relaxed volume is 8.1% larger. In the measured cell, the relaxed fractional coordinates put every atom within 0.11 Å of its measured place."], "notes_on_the_results": {"notes": ["Relaxed BaTiO₃: space group P4mm, 5 atoms in the primitive cell, 13.85 Å³ per atom, 5.59 g/cm³", "Neighbours: Ba has 12 O (4 at 2.81, 4 at 2.84 and 4 at 3.09 Å) [BaO₁₂ cuboctahedron]. Ti has 6 O (1 at 1.80, 4 at 2.01 and 1 at 2.55 Å) [TiO₆ octahedron, uneven bonds, angles 83 to 97°]. O1 has 2 Ti at 1.80 and 2.55 Å (180° apart) and 4 Ba at 2.84 Å. O2 has 2 Ti at 2.01 Å (166° apart) and 4 Ba (2 at 2.81 and 2 at 3.09 Å). The shortest Ba–Ti distance is 3.52 Å, Ba–Ba 3.99 Å and Ti–Ti 3.99 Å.", "Formation energy: −2.928 eV per atom, from bcc Ba (space group Im-3m), hcp Ti (space group P6_3/mmc) and O₂ molecules.", "Magnetism: no moments survive from a start with parallel spins.", "Band gap (revPBE): 1.85 eV, indirect, from A to Γ. The least direct gap is 2.48 eV, at Γ."]}, "run_times": {"this_calculation": ["revPBE single point, 2 runs (5 atoms): 2 s (588 k-points) and 3 s (128 k-points, spin-polarised) on 4 vCPUs (AMD EPYC).", "revPBE relaxation (5 atoms, 128 k-points, 10 steps): 16 s on 4 vCPUs (Intel Xeon).", "revPBE single point with band energies, 4 runs (5 atoms, 128 k-points): from 1 s (bands at 5 k-points) to 3 s (bands at 99 k-points) on 4 vCPUs, summing to 7 s.", "Together these used 1.9 vCPU-minutes."]}}